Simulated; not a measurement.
{"formula": "LaRuIrGe2", "space_group": "I-4m2", "property": "Mössbauer parameters", "of": {"nucleus": "193Ir"}, "method": {"name": "r²SCAN", "program": "dft", "known_error": "These runs use's own PAW data, which differ from the ground state's."}, "notes": ["Spin–orbit coupling is left out, which can move the gradients at and beside Ir. In our tests it moved some heavy elements' by next to nothing, and Bi's in Bi₂Se₃ by over half."], "values": {"sites": {"Ir": {"isomer_shift_mm_per_s": -0.44, "quadrupole_splitting_mm_per_s": 1.04, "Vzz_1e21_V_per_m2": 6.78, "asymmetry": 0, "Vzz_axis": "along c"}}}, "structure": {"cell": {"a": 4.257, "c": 10.348}, "sites": [["La", "2a", 0, 0, 0], ["Ru", "2c", 0, 0.5, 0.25], ["Ir", "2d", 0, 0.5, 0.75], ["Ge", "4e", 0, 0, 0.3682]], "relaxed_in": "r²SCAN", "starting_structure": "a calculated one from the Materials Project"}, "ground_state": {"method": "r²SCAN", "program": "dft", "energy_above_hull_meV_per_atom": 0, "magnetic_order": "none"}, "notes_on_the_results": {"notes": ["The parameters are for atoms at rest. Velocities are for the γ ray of 73 keV. The splitting has the sign of eQVzz, for the ground level's tabulated quadrupole moment Q of +751 mb (Stone, IAEA, INDC(NDS)-0833, 2021).", "By Löwdin's projections in the DFT code, Ir's d orbitals hold 8.07 electrons, and dxy + dx²−y² − (dxz + dyz)/2 − dz² is −0.14, with z along the axis of Vzz. These counts move charge from anions to cations, so they compare only between sites with like neighbours, and to about 0.03 electron. A positive imbalance makes Vzz more positive, but uneven p orbitals, which aren't counted, often outweigh it.", "The isomer shift is against Ir metal, from the density at the nucleus by a straight line that is fitted to the measured shifts of 7 sites. So few sites make the known error itself unsure, and five of them are complex ions, which we calculated in salts of our own choice."]}, "run_times": {"this_property": ["r²SCAN single point with electric field gradients (5 atoms, 4,608 k-points): 89 s on 4 vCPUs (Intel Xeon).", "r²SCAN single point with electric field gradients on a coarser k-mesh as a check (5 atoms, 1,944 k-points): 37 s on 4 vCPUs (Intel Xeon).", "r²SCAN single point (5 atoms, 972 k-points): 19 s on 4 vCPUs (AMD EPYC).", "Together these used 9.7 vCPU-minutes."]}}